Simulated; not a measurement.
{"formula": "LaPd2O4", "space_group": "I4_1/a", "property": "surface energy and work function", "of": {"face": "(2 1 1)", "terminations": ["Pd, with O at 0.68 Å beneath it as cut", "O, with O at 0.17 Å and LaO at 0.30 Å beneath it as cut"]}, "method": {"name": "r²SCAN on a slab", "program": "dft", "known_error": "In our r²SCAN tests on four faces of Fe and Ni, work functions were 0.25 to 1.0 eV too low, and Fe's mean surface energy matched measurement; other magnets' are untested."}, "notes": ["The slab was started in the crystal's magnetic order, and no other was tried at the face.", "The surface stress is rough: in our test on one face of a metal, it went from 0.8 to 1.9 N/m with the mesh and the thickness.", "The cut breaks 8.5 La–O (2.47 to 2.57 Å) and 5.7 Pd–O (2.00 to 2.01 Å) bonds per nm², for the two new faces together.", "The slab's two sides differ, so its energy and stress are their means, and any pair of numbers is in the order of the terminations.", "The slab is bare and stoichiometric. A learned potential (PET-OMat) chose its cut and starting positions, from which r²SCAN relaxed it, with its middle held. A reconstruction may have been missed, and no other thickness was tried.", "The remaining notes are on the crystal's structure and ground state.", "Without a U, r²SCAN can turn an insulating oxide or halide with moments into a metal.", "r²SCAN can give a metal moments that are too large, or that the real one lacks, and can choose the wrong order."], "caution": "The crystal's structure or ground state is in some doubt; see the notes after the results.", "structure": {"origin_choice": 2, "cell": {"a": 5.935, "c": 10.306}, "sites": [["La", "4a", 0, 0.25, 0.125], ["Pd", "8d", 0, 0, 0.5], ["O", "16f", 0.1495, 0.0434, 0.3265]], "relaxed_in": "r²SCAN", "starting_structure": "a calculated one from the Materials Project", "slab": {"atoms": 56, "thickness_A": 10.3, "surface_cell": {"a": 6.65, "b": 10.71, "gamma": 97.0}}}, "values": {"mean_surface_energy_J_per_m2": 1.27, "work_function_eV": [4.41, 4.77], "mean_tensile_surface_stress_averaged_over_directions_N_per_m": 1.2, "outer_atoms_move_out_from_slab_middle_A": [{"Pd": -0.3}, {"O": -0.08}]}, "ground_state": {"method": "r²SCAN", "program": "dft", "energy_above_hull_meV_per_atom": 0, "magnetic_order": "ferromagnetic", "kind_of_order_is_decided_in_this_method": false}, "notes_on_the_results": {"notes": ["The remaining notes are on the crystal's structure and ground state.", "The magnetic order is undecided, since the lowest states are too close to rank with confidence."]}, "run_times": {"this_property": ["The learned potential PET-OMat, first guess at the structure, which DFT may not use (14 atoms): 10 s on 4 vCPUs (Intel Xeon).", "The learned potential PET-OMat, screening and relaxations of candidate slabs, 3 runs (at most 96 atoms): from 1.9 min (1 face) to 3.0 min (12 faces) on 16 vCPUs, summing to 6.9 min.", "r²SCAN relaxation in a fixed cell, 5 runs (spin-polarised, cell with vacuum): from 1.8 min (56 atoms, 25 k-points, 6 steps) to 7.9 min (56 atoms, 24 k-points, 7 steps) on 16 vCPUs, summing to 20 min.", "r²SCAN single point, 13 runs (spin-polarised): from 2.2 min (56 atoms, 49 k-points, cell with vacuum) to 9.2 min (56 atoms, 54 k-points, cell with vacuum) on 16 vCPUs (AMD EPYC), summing to 48 min.", "Together these used 20 vCPU-hours.", "These runs were for 5 cuts of its faces together."]}}